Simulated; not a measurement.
{"formula": "Na2CuVF7", "space_group": "Pnma", "property": "effective masses", "method": {"name": "r²SCAN+U without spin–orbit coupling or phonons, as the bare bands' conductivity masses, averaged over each edge's carriers at 300 K", "program": "The DFT code and BoltzTraP2 26.3.1"}, "notes": ["A carrier's mass is the harmonic mean over directions.", "The distance to the next band is the least at one k-point, among the states within 0.1 eV of the edge.", "A density-of-states mass is that of one band with both spins which would hold as many carriers.", "The moments are held in their order, which a real crystal may have lost at 300 K. Another order, even of nearly the same energy, can halve or double a heavy mass.", "These masses can depend strongly on the U, and with the same U two codes differed by a quarter in one of our tests. Real carriers in such a crystal may hop as small polarons, which are left out.", "The remaining notes are on the crystal's structure and ground state.", "r²SCAN+U can choose the wrong magnetic order, or give one to a crystal that really has none."], "caution": "Some of these results are doubtful; see the notes after them.", "structure": {"cell": {"a": 10.296, "b": 7.065, "c": 7.562}, "sites": [["Na", "4a", 0, 0, 0], ["Na", "4c", 0.2684, 0.25, 0.2728], ["Cu", "4b", 0, 0, 0.5], ["V", "4c", 0.2435, 0.25, 0.7871], ["F", "4c", -0.0177, 0.25, 0.4065], ["F", "4c", 0.1618, 0.25, 0.019], ["F", "4c", 0.3364, 0.25, 0.5614], ["F", "8d", 0.1202, 0.0534, 0.7353], ["F", "8d", 0.1466, 0.5325, 0.3474]], "relaxed_in": "r²SCAN+U (U = 1 eV on V)", "starting_structure": "a calculated one from the Materials Project"}, "values": {"electron_mass_mₑ": 5.3, "electron_masses_by_direction_mₑ": {"along b": 2.0, "along a": 26, "along c": 46}, "electron_density_of_states_mass_mₑ": 4.6, "effective_density_of_conduction_states_at_300_K_per_cm3": 2.5e+20, "conduction_bottom_at": "Γ", "distance_to_the_next_conduction_band_of_its_spin_eV": 0.0, "distance_to_the_conduction_bottom_of_the_other_spin_eV": 2.31, "hole_mass_mₑ": 7.4, "hole_masses_by_direction_mₑ": {"along b": 6.4, "along a": 7.0, "along c": 9.3}, "hole_density_of_states_mass_mₑ": 3.8, "effective_density_of_valence_states_at_300_K_per_cm3": 1.8e+20, "valence_top_at": "Γ", "distance_to_the_next_valence_band_of_its_spin_eV": 0.0, "distance_to_the_valence_top_of_the_other_spin_eV": 1.17}, "ground_state": {"method": "r²SCAN+U", "program": "dft", "energy_above_hull_meV_per_atom": 11, "magnetic_order": "ferrimagnetic", "kind_of_order_is_decided_in_this_method": false}, "notes_on_the_results": {"notes": ["The gap of these bands, 0.53 eV, is well under HSE06's, 2.99, but HSE06 can overstate the gaps of such compounds, so either may be the nearer.", "The real crystal may be a metal, without these band edges.", "The remaining notes are on the crystal's structure and ground state.", "The magnetic order is undecided, since the lowest states are too close to rank with confidence.", "The gap depends on the order: in r²SCAN+U and on the same k-points, another state, with opposed spins and no net moment, has a gap that is 0.20 eV wider.", "The crystal has moments on Cu, which has no U, and in our tests on such compounds the gap in r²SCAN+U was typically a third of HSE06's."], "on_the_method": {"known_error": "We have no test on magnets or on bands as narrow as its electrons' and holes', whose masses depend strongly on the functional and the U, and whose real carriers often hop as small polarons."}}, "run_times": {"this_property": ["r²SCAN+U single point with band energies, 8 runs (44 atoms, 72 k-points, spin-polarised): from 34 s (bands at 1 k-point) to 5.9 min (bands at 160 k-points) on 16 vCPUs, summing to 18 min.", "BoltzTraP2, band interpolation and Boltzmann transport (44 atoms, 12 bands, 358 irreducible k-points): 6 s on 4 vCPUs (AMD EPYC).", "Together these used 4.8 vCPU-hours."]}}